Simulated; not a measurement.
{"series": "on bare Ge(100), with buckled dimers (p(2×2)): MMe₃ dissociates at its bond to Me", "what_changes": "the central atom M", "about": "These values are gathered from the members' own records, and the series may have further members that aren't given here. A pair of members is compared in the methods that have both. The methods disagree on it if two put it in opposite orders, each by more than any stated margin, and it's otherwise too close to tell if one is within that margin. Signs are counted likewise. A percentage is null where the mean size is within the margin. Agreement between methods doesn't show that they're right.", "quantities": [{"quantity": "the adsorption energy, in eV", "methods_and_checks": ["Plane-wave PAW DFT on slabs in the DFT code, with no zero-point terms. A learned potential proposed the structures, r²SCAN+rVV10 converged them, and any other method is a single point on those. This sort of step missed our check against measurements. Against 2 measured activation energies of water's and methanol's sticking on Si(001), with zero-point terms added, r²SCAN+rVV10 was off by 0.45 eV on average (123% of their mean size), and too low in each. On the same structures the error was 0.27 eV (74%) in HSE06-D3(BJ), 0.33 eV (92%) in rev-vdW-DF2, 0.15 eV (40%) in RPBE. An apparent activation energy of sticking is only a rough measure of the saddle's energy from the gas. No precursor was checked. RPBE has no dispersion term, so can put a state that dispersion binds, as it does a large adsorbed molecule, far too high. The methods' agreement is therefore also counted without it."], "members": [{"member": "Al (monomer)", "note": "Its own record lists a doubt. ", "r²SCAN+rVV10": -0.61, "HSE06-D3(BJ)": -0.68, "rev-vdW-DF2": -0.52, "RPBE": 0.25}, {"member": "Ga", "r²SCAN+rVV10": -0.53, "HSE06-D3(BJ)": -0.65, "rev-vdW-DF2": -0.42, "RPBE": 0.57}], "agreement": {"margin": 0.03, "all methods but RPBE": {"on_each_member's_sign": {"agree": 2, "disagree": 0}, "on_each_pair's_order": {"agree": 0, "disagree": 0, "too_close_to_tell": 1}}, "all methods": {"on_each_member's_sign": {"agree": 0, "disagree": 2}, "on_each_pair's_order": {"agree": 0, "disagree": 0, "too_close_to_tell": 1}}, "HSE06-D3(BJ) against r²SCAN+rVV10": {"on_each_member's_sign": {"agree": 2, "disagree": 0}, "on_each_pair's_order": {"agree": 0, "disagree": 0, "too_close_to_tell": 1}, "mean_difference": -0.095, "mean_absolute_difference_as_percent_of_the_mean_size": 16.7, "mean_absolute_difference_in_changes_between_members_as_percent_of_their_mean_size": 62.5}, "rev-vdW-DF2 against r²SCAN+rVV10": {"on_each_member's_sign": {"agree": 2, "disagree": 0}, "on_each_pair's_order": {"agree": 1, "disagree": 0}, "mean_difference": 0.1, "mean_absolute_difference_as_percent_of_the_mean_size": 17.5, "mean_absolute_difference_in_changes_between_members_as_percent_of_their_mean_size": 25.0}, "RPBE against r²SCAN+rVV10": {"on_each_member's_sign": {"agree": 0, "disagree": 2}, "on_each_pair's_order": {"agree": 1, "disagree": 0}, "mean_difference": 0.98, "mean_absolute_difference_as_percent_of_the_mean_size": 171.9, "mean_absolute_difference_in_changes_between_members_as_percent_of_their_mean_size": 300.0}}}, {"quantity": "the reaction energy, in eV", "methods_and_checks": ["Plane-wave PAW DFT on slabs in the DFT code, with no zero-point terms. A learned potential proposed the structures, r²SCAN+rVV10 converged them, and any other method is a single point on those. This sort of step missed our check against measurements. Against 2 measured activation energies of water's and methanol's sticking on Si(001), with zero-point terms added, r²SCAN+rVV10 was off by 0.45 eV on average (123% of their mean size), and too low in each. On the same structures the error was 0.27 eV (74%) in HSE06-D3(BJ), 0.33 eV (92%) in rev-vdW-DF2, 0.15 eV (40%) in RPBE. An apparent activation energy of sticking is only a rough measure of the saddle's energy from the gas. No precursor was checked. RPBE has no dispersion term, so can put a state that dispersion binds, as it does a large adsorbed molecule, far too high. The methods' agreement is therefore also counted without it."], "members": [{"member": "Al (monomer)", "note": "Its own record lists a doubt. ", "r²SCAN+rVV10": -2.02, "HSE06-D3(BJ)": -2.07, "rev-vdW-DF2": -1.59, "RPBE": -0.87}, {"member": "Ga", "note": "In RPBE another of its products lies lower.", "r²SCAN+rVV10": -2.12, "HSE06-D3(BJ)": -2.23, "rev-vdW-DF2": -1.72, "RPBE": -0.95}, {"member": "In", "r²SCAN+rVV10": -2.52, "HSE06-D3(BJ)": -2.54, "rev-vdW-DF2": -2.05, "RPBE": -1.25}], "agreement": {"margin": 0.03, "all methods but RPBE": {"on_each_member's_sign": {"agree": 3, "disagree": 0}, "on_each_pair's_order": {"agree": 3, "disagree": 0}}, "all methods": {"on_each_member's_sign": {"agree": 3, "disagree": 0}, "on_each_pair's_order": {"agree": 3, "disagree": 0}}, "HSE06-D3(BJ) against r²SCAN+rVV10": {"on_each_member's_sign": {"agree": 3, "disagree": 0}, "on_each_pair's_order": {"agree": 3, "disagree": 0}, "mean_difference": -0.06, "mean_absolute_difference_as_percent_of_the_mean_size": 2.7, "mean_absolute_difference_in_changes_between_members_as_percent_of_their_mean_size": 18.0}, "rev-vdW-DF2 against r²SCAN+rVV10": {"on_each_member's_sign": {"agree": 3, "disagree": 0}, "on_each_pair's_order": {"agree": 3, "disagree": 0}, "mean_difference": 0.433, "mean_absolute_difference_as_percent_of_the_mean_size": 19.5, "mean_absolute_difference_in_changes_between_members_as_percent_of_their_mean_size": 14.0}, "RPBE against r²SCAN+rVV10": {"on_each_member's_sign": {"agree": 3, "disagree": 0}, "on_each_pair's_order": {"agree": 3, "disagree": 0}, "mean_difference": 1.2, "mean_absolute_difference_as_percent_of_the_mean_size": 53.9, "mean_absolute_difference_in_changes_between_members_as_percent_of_their_mean_size": 24.0}}}]}